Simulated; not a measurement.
{"formula": "Ca2(O2)Br2", "space_group": "C2/m", "property": "refractive index and optical absorption", "method": {"name": "r²SCAN+rVV10 by independent particles, moved to HSE06's gap, without excitons, local fields, phonons or spin–orbit coupling", "program": "dft", "known_error": "In our tests on 54 crystals with direct gaps over 1.2 eV, it missed the refractive index measured below the gap by 3% on average, while Abbe numbers were about a quarter too high, and absorption near the edge was often only half the measured."}, "notes": ["Local fields would lower the index and the absorption most for light polarised perpendicular to its layers. In our tests on four layered semiconductors, that index less the one within the layers was 0.2 to 0.6 too high, so a large birefringence may be half the real one, and a small one many times too small or of the wrong sign.", "Local fields, which are strong in an O–O pair, would lower the index most along its bond, and can halve the birefringence.", "Coordinates of k are in the reciprocal axes of the conventional cell.", "The remaining notes are on the crystal's structure and ground state.", "The gap in r²SCAN+rVV10 is typically 20 to 30% too narrow, by our tests."], "caution": "Some of these results are doubtful; see the notes after them.", "values": {"refractive_index_at_long_wavelengths": 1.76, "electronic_permittivity": 3.09, "refractive_index_at_589_nm": 1.78, "refractive_index_at_589_nm_by_polarisation": {"at 37° from c": 1.74, "at 41° from a": 1.77, "along b": 1.84}, "birefringence_at_long_wavelengths": 0.098, "birefringence_at_589_nm": 0.102, "abbe_number": 44, "onset_of_direct_absorption_at_1_per_μm_eV": 4.85, "onset_above_band_gap_eV": 0.31, "onset_of_direct_absorption_at_10_per_μm_eV": 7.27, "direct_absorption_at_589_nm_per_μm": 0, "efficiency_of_an_ideal_solar_cell_0.5_μm_thick_by_direct_absorption_percent": 0.0}, "structure": {"cell": {"a": 6.297, "b": 4.429, "c": 9.214, "beta": 93.32}, "sites": [["Ca", "4i", 0.2044, 0, 0.847], ["O", "4g", 0, 0.3312, 0], ["Br", "4i", 0.1941, 0, 0.3289]], "relaxed_in": "r²SCAN+rVV10", "starting_structure": "a calculated one from the Alexandria database"}, "ground_state": {"method": "r²SCAN+rVV10", "program": "dft", "energy_above_hull_meV_per_atom": 33, "magnetic_order": "none"}, "notes_on_the_results": {"notes": ["Every transition is moved up by 1.37 eV, which makes the least direct gap 4.85 eV, as in HSE06. The band gap in HSE06 is 4.54 eV, and without phonons nothing is absorbed between the two.", "The transition across r²SCAN+rVV10's least direct gap, at a point near k = (0, 0.52, 0.5), is weak: its Kane energy 2|p|²/m is 0.10 eV, as a mean over polarisations. No transition at that point up to 3.0 eV higher has a mean Kane energy of 1 eV.", "Some polarisation reaches 1 per μm at 4.85 eV, and at 6.16 eV all of them do, a spread of 1.31 eV. The first polarisation lies nearly perpendicular to the ab plane and the last along a, 82° apart.", "Up to 12 eV, the mean ε₂, smoothed by 0.1 eV, has peaks of 4.9 at 9.0 eV and 6.9 at 9.9 eV.", "Spin–orbit coupling, which is left out, narrows the band gap by 0.06 eV, and may move the onsets by as much.", "The onsets share the error of HSE06's gap. In our tests on crystals other than halides to which it gave 4 to 6 eV, HSE06 missed 14 measured band gaps by 0.4 eV on average, nearly always too narrow, and 28 edges of absorption by as much, either way."]}, "run_times": {"this_property": ["HSE06 single point with band energies (6 atoms, 42 k-points, bands at 7 k-points): 5 s on 16 vCPUs (AMD EPYC 9R45).", "r²SCAN+rVV10 single point with independent-particle optics (6 atoms, 144 k-points, 58 bands, k·p interpolation between the k-points): 30 s on 4 vCPUs (AMD EPYC).", "r²SCAN+rVV10 single point with independent-particle optics (6 atoms, 144 k-points, 1 k-point for the optics, 22 empty bands): 11 s on 4 vCPUs (AMD EPYC).", "Together these used 4.1 vCPU-minutes."]}}